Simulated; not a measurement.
{"formula": "CuGeF5", "space_group": "Immm", "property": "elastic stiffness", "method": {"name": "r²SCAN, from the stresses under small strains with the atoms relaxed, at 0 K", "program": "dft", "known_error": "In our tests of r²SCAN on semiconductors and insulators without moments, the bulk modulus was typically 6% from the measured one (167 crystals), and the shear modulus 4%, mostly too high (57). The strained cells have tetrahedra with Blöchl's correction."}, "notes": ["The remaining notes are on the crystal's structure and ground state.", "r²SCAN puts Cu's and Ag's filled d levels too high, so such a compound's gap is typically 1 to 2 eV too narrow, and can close."], "caution": "Some of these results are doubtful; see the notes after them.", "values": {"bulk_modulus_GPa": null, "shear_modulus_GPa": null, "young_modulus_GPa": null, "poisson_ratio": null, "elastically_stable": null, "elastic_constants_GPa": null, "density_g_per_cm3": 4.19}, "structure": {"cell": {"a": 3.782, "b": 6.411, "c": 7.556}, "sites": [["Cu", "2a", 0, 0, 0], ["Ge", "2c", 0.5, 0.5, 0], ["F", "2d", 0.5, 0, 0.5], ["F", "4h", 0, 0.2775, 0.5], ["F", "4i", 0, 0, 0.264]], "relaxed_in": "r²SCAN", "starting_structure": "a calculated one from the Alexandria database"}, "ground_state": {"method": "r²SCAN", "program": "dft", "energy_above_hull_meV_per_atom": 90, "magnetic_order": "none"}, "notes_on_the_results": {"notes": ["Two cells with opposite strains lie on average 1.61 meV per atom lower than they would if their stress were linear in the strain, so the stresses give no reliable elastic constants. That happens where a strain of 1 to 3% tips the atoms towards another arrangement.", "A linear fit to the stresses all the same gives, in GPa, C₁₁ = 183, C₁₂ = 24.9, C₁₃ = 29.4, C₂₂ = 52.0, C₂₃ = 51.5, C₃₃ = 195, C₄₄ = −1.0, C₅₅ = 8.1, C₆₆ = 8.5 (atoms relaxed under strains of about 2%, x along a and y in the plane of a and b). By those the crystal would be mechanically unstable, but such a fit can't show that it is. These numbers may be far off, and don't count as results."]}, "run_times": {"this_property": ["r²SCAN relaxation in a fixed cell for the elastic constants, 7 runs (7 atoms, 18×18×18 k-mesh): from 18 s (2 steps) to 56 s (8 steps) on 16 vCPUs (AMD EPYC), summing to 4.5 min.", "r²SCAN single point for the elastic constants (7 atoms, 18×18×18 k-mesh): 9 s on 16 vCPUs (AMD EPYC).", "Together these used 75 vCPU-minutes."]}}